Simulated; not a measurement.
{"formula": "Ca2Pt3AlGe4", "space_group": "P-4m2", "property": "relaxed structure and formation energy", "method": {"name": "r²SCAN", "program": "our DFT code", "known_error": "On alloys and other crystals with few anions or none in our tests, it missed measured formation enthalpies by 0.05 eV per atom and volumes by 1.5% on average. Its competing phases and elements may have used any of our builds. Put on one zero, their energies agreed within 0.13 meV per atom in nine of ten, but about one magnetic run in fifty ended in another state."}, "notes": ["A learned potential took the relaxation's first steps, and DFT finished it. No distortion of lower symmetry was looked for, except any that an order of spins or orbitals brings, so the crystal may be unstable against one.", "The values with spin–orbit coupling rest on a further run, with no atom moved. All the others leave it out. In our tests on six compounds, our DFT code and VASP differed by 0.01 eV per atom on average in the coupling's effect on the formation energy.", "The hull is built from a list of measured and predicted phases of these elements, in the same method. Most of those were relaxed by a learned potential and then loosely by DFT, which in a few left the potential's cell as it was.", "In our tests the cohesive energies of 22 transition metals missed by 0.4 eV per atom on average, and a compound carries its elements' errors in proportion.", "The states at the Fermi level are averaged over about 0.1 eV.", "A label such as Pt1 counts that element's sites, in the structure's order.", "The formation energy is relative to fcc Ca, fcc Pt, fcc Al and diamond Ge.", "Our list of phases has no other structure of this formula, so none was compared."], "structure": {"cell": {"a": 4.175, "c": 10.776}, "sites": [["Ca", "2g", 0, 0.5, 0.2504], ["Pt", "1a", 0, 0, 0], ["Pt", "2g", 0, 0.5, 0.6282], ["Al", "1b", 0.5, 0.5, 0], ["Ge", "1c", 0.5, 0.5, 0.5], ["Ge", "1d", 0, 0, 0.5], ["Ge", "2g", 0, 0.5, 0.8572]], "relaxed_in": "r²SCAN", "before_relaxation": {"source": "a calculated one from the Alexandria database", "space_group": "P-4m2", "cell": {"a": 4.201, "c": 10.922}, "sites": [["Ca", "2g", 0, 0.5, 0.2485], ["Pt", "1a", 0, 0, 0], ["Pt", "2g", 0, 0.5, 0.6301], ["Al", "1b", 0.5, 0.5, 0], ["Ge", "1c", 0.5, 0.5, 0.5], ["Ge", "1d", 0, 0, 0.5], ["Ge", "2g", 0, 0.5, 0.8571]]}}, "values": {"formation_energy_eV_per_atom": -0.767, "energy_above_hull_meV_per_atom": 84, "cohesive_energy_eV_per_atom": 4.8, "band_gap_eV": 0.0, "states_at_fermi_level_per_eV_per_atom": 0.39, "unenhanced_sommerfeld_coefficient_mJ_per_K2_per_mol_of_atoms": 0.93, "density_g_per_cm3": 8.69, "volume_Å3_per_atom": 18.79, "magnetic_order": "none", "formation_energy_with_spin_orbit_eV_per_atom": -0.754, "band_gap_with_spin_orbit_eV": 0.0, "states_at_fermi_level_with_spin_orbit_per_eV_per_atom": 0.38, "dimensions_of_bonding": 3, "is_polar": false, "nearest_neighbours_Å": {"Pt–Ge": 2.47, "Al–Ge": 2.59, "Ca–Ge": 3.17}, "neighbours": {"Ca": "8 Ge (4 at 3.17 and 4 at 3.40 Å), 6 Pt (4 at 3.23 and 2 at 3.41 Å) and 2 Al at 3.41 Å", "Pt1": "4 Ge at 2.59 Å, 4 Al at 2.95 Å and 4 Ca at 3.41 Å", "Pt2": "5 Ge (1 at 2.47 and 4 at 2.50 Å) and 4 Ca at 3.23 Å", "Al": "4 Ge at 2.59 Å, 4 Pt at 2.95 Å and 4 Ca at 3.41 Å", "Ge1 and Ge2": "4 Pt at 2.50 Å, 4 Ge at 2.95 Å and 4 Ca at 3.40 Å [distorted cuboctahedron]", "Ge3": "3 Pt (1 at 2.47 and 2 at 2.59 Å), 2 Al at 2.59 Å and 4 Ca at 3.17 Å"}, "lowest_mixture_of_other_formulas": [{"formula": "CaPtGe2", "space_group": "Immm", "share_of_atoms": 0.8, "formation_energy_eV_per_atom": -0.787, "structure_is_from": "the Materials Project"}, {"formula": "PtAl", "space_group": "P2_13", "share_of_atoms": 0.2, "formation_energy_eV_per_atom": -1.11, "structure_is_from": "the Materials Project"}], "energy_above_that_mixture_meV_per_atom": 84}, "notes_on_the_results": {"notes": ["No lower state came from starting with parallel spins."]}, "run_times": {"relaxation_and_ground_state": ["The learned potential PET-MAD, first guess at the structure, which DFT may not use (10 atoms): 11 s on 4 vCPUs (AMD EPYC).", "Our DFT code, r²SCAN single point, 5 runs (10 atoms): from 11 s (50 k-points, spin-polarised) to 33 s (486 k-points) on 4 vCPUs, summing to 1.7 min.", "Our DFT code, r²SCAN relaxation (10 atoms, 196 k-points, 7 steps): 70 s on 4 vCPUs (Intel Xeon).", "Our DFT code, r²SCAN relaxation (10 atoms, 486 k-points, 5 steps): 18 s on 16 vCPUs (Intel Xeon).", "Our DFT code, r²SCAN single point with band energies (10 atoms, 256 k-points, bands at 126 k-points): 14 s on 16 vCPUs (Intel Xeon).", "Our DFT code, r²SCAN single point with density of states (10 atoms, 147 k-points, 1,176-point k-mesh for the density of states): 62 s on 4 vCPUs (Intel Xeon).", "Our DFT code, r²SCAN+SOC single point with density of states (10 atoms, 147 k-points, 1,176-point k-mesh for the density of states): 40 s on 16 vCPUs (Intel Xeon).", "Together these used 36 vCPU-minutes."]}}